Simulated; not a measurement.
{"series": "Guests as interstitials at the Σ5 (310)[001] symmetric tilt boundary of RuAl (CsCl type)", "what_changes": "the guest", "about": "These values are gathered from the members' own records, and the series may have further members that aren't given here. A pair of members is compared in the methods that have both. The methods disagree on it if two put it in opposite orders, each by more than any stated margin, and it's otherwise too close to tell if one is within that margin. Signs are counted likewise. A percentage is null where the mean size is within the margin. Agreement between methods doesn't show that they're right.", "quantities": [{"quantity": "segregation energy, in eV: the guest's lowest form at the boundary less its lowest in the bulk, so negative where it's bound", "methods_and_checks": ["r²SCAN relaxations, from a learned potential's search, with the other methods as single points on those structures, scaled to their own lattices. They're at 0 K, with one guest in a small periodic cell. A guest is kept to its named sort of site, in the bulk too, though it may prefer another. In our tests on 6 cases in conducting compounds, twice the area moved the lowest segregation energy by 0.03 eV on average (3% of the mean size, and at most 0.05 eV), and the change in the work of separation by 0.02 eV on average (2% of the mean size, and at most 0.03 eV). Harder searches on other potentials found a form over 0.05 eV lower, in the bulk or at the boundary, in 1 of 20 random cases, and on the faces in 1 of 20. The wider cells were of NiAl, RuAl and TiN, the searches were in those, ZrN and TaN, and neither had a silicide or an antisite. An added guest in a conducting compound has many forms. Too few measurements could be compared to pass or fail our segregation energies in conducting compounds. Against the only one, a loosely measured free energy in NiAl, r²SCAN bound the guest too strongly, by 438% of the measured size."], "members": [{"member": "H as an interstitial", "r²SCAN": -0.46, "PBEsol": -0.49, "RPBE": -0.45}, {"member": "B as an interstitial", "r²SCAN": -1.36, "PBEsol": -1.39, "RPBE": -1.27}, {"member": "C as an interstitial", "r²SCAN": -0.82, "PBEsol": -0.85, "RPBE": -0.8}, {"member": "N as an interstitial", "r²SCAN": -0.66, "PBEsol": -0.68, "RPBE": -0.72}, {"member": "O as an interstitial", "r²SCAN": -1.7, "PBEsol": -1.73, "RPBE": -1.73}, {"member": "F as an interstitial", "r²SCAN": -2.64, "PBEsol": -2.66, "RPBE": -2.63}], "agreement": {"margin": 0.05, "all methods": {"on_each_member's_sign": {"agree": 6, "disagree": 0}, "on_each_pair's_order": {"agree": 15, "disagree": 0}}, "PBEsol against r²SCAN": {"on_each_member's_sign": {"agree": 6, "disagree": 0}, "on_each_pair's_order": {"agree": 15, "disagree": 0}, "mean_difference": -0.0267, "mean_absolute_difference_as_percent_of_the_mean_size": 2.1, "mean_absolute_difference_in_changes_between_members_as_percent_of_their_mean_size": 0.5}, "RPBE against r²SCAN": {"on_each_member's_sign": {"agree": 6, "disagree": 0}, "on_each_pair's_order": {"agree": 15, "disagree": 0}, "mean_difference": 0.00667, "mean_absolute_difference_as_percent_of_the_mean_size": 2.9, "mean_absolute_difference_in_changes_between_members_as_percent_of_their_mean_size": 6.2}}}, {"quantity": "change in the ideal work of separation, in eV for each guest, when the boundary is parted into two free faces, with the guest in its lowest form on or just under either face", "methods_and_checks": ["r²SCAN relaxations, from a learned potential's search, with the other methods as single points on those structures, scaled to their own lattices. They're at 0 K, with one guest in a small periodic cell. A guest is kept to its named sort of site, in the bulk too, though it may prefer another. In our tests on 6 cases in conducting compounds, twice the area moved the lowest segregation energy by 0.03 eV on average (3% of the mean size, and at most 0.05 eV), and the change in the work of separation by 0.02 eV on average (2% of the mean size, and at most 0.03 eV). Harder searches on other potentials found a form over 0.05 eV lower, in the bulk or at the boundary, in 1 of 20 random cases, and on the faces in 1 of 20. The wider cells were of NiAl, RuAl and TiN, the searches were in those, ZrN and TaN, and neither had a silicide or an antisite. An added guest in a conducting compound has many forms. Too few measurements could be compared to pass or fail our changes to cohesion in conducting compounds. r²SCAN had the right sign for 0 of 2 guests that mechanical tests find to strengthen NiAl's boundaries, or for 2 of 2 with the guest left where the cut finds it. No other compound was checked."], "members": [{"member": "H as an interstitial", "note": "In r²SCAN, PBEsol and RPBE, on the faces, the cell without the guest is magnetic, and the guest can change its moments.", "r²SCAN": -0.66, "PBEsol": -0.65, "RPBE": -0.61}, {"member": "B as an interstitial", "note": "In r²SCAN, PBEsol and RPBE, on the faces, the cell without the guest is magnetic, and the guest can change its moments.", "r²SCAN": 0.07, "PBEsol": 0.08, "RPBE": -0.04}, {"member": "C as an interstitial", "note": "In r²SCAN, PBEsol and RPBE, on the faces, the cell without the guest is magnetic, and the guest can change its moments.", "r²SCAN": -0.47, "PBEsol": -0.72, "RPBE": -0.76}, {"member": "N as an interstitial", "note": "In r²SCAN, PBEsol and RPBE, on the faces, the cell without the guest is magnetic, and the guest can change its moments.", "r²SCAN": -1.05, "PBEsol": -1.44, "RPBE": -1.38}, {"member": "O as an interstitial", "note": "In r²SCAN, PBEsol and RPBE, on the faces, the cell without the guest is magnetic, and the guest can change its moments.", "r²SCAN": -0.79, "PBEsol": -0.86, "RPBE": -1.04}, {"member": "F as an interstitial", "note": "In r²SCAN, PBEsol and RPBE, on the faces, the cell without the guest is magnetic, and the guest can change its moments.", "r²SCAN": -2.83, "PBEsol": -2.82, "RPBE": -2.94}], "agreement": {"margin": 0.05, "all methods": {"on_each_member's_sign": {"agree": 5, "disagree": 0, "too_close_to_tell": 1}, "on_each_pair's_order": {"agree": 14, "disagree": 1}}, "PBEsol against r²SCAN": {"on_each_member's_sign": {"agree": 6, "disagree": 0}, "on_each_pair's_order": {"agree": 14, "disagree": 1}, "mean_difference": -0.113, "mean_absolute_difference_as_percent_of_the_mean_size": 12.6, "mean_absolute_difference_in_changes_between_members_as_percent_of_their_mean_size": 17.5}, "RPBE against r²SCAN": {"on_each_member's_sign": {"agree": 5, "disagree": 0, "too_close_to_tell": 1}, "on_each_pair's_order": {"agree": 14, "disagree": 1}, "mean_difference": -0.173, "mean_absolute_difference_as_percent_of_the_mean_size": 19.4, "mean_absolute_difference_in_changes_between_members_as_percent_of_their_mean_size": 15.8}}}]}